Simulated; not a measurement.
{"formula": "MgIrF6", "space_group": "R-3", "property": "infrared spectrum", "method": {"name": "r²SCAN, from the harmonic vibrations at Γ and the Born charges, with those charges from Berry phases, and with the electronic permittivity in HSE06", "program": "dft", "known_error": "In our tests of r²SCAN on 200 measured infrared and Raman lines of 41 crystals, half of the frequencies were within 1.6% and nine in ten within 7%, soft ones worst, but no intensity was compared with a measurement; none of those tests was on a magnet."}, "notes": ["In our tests HSE06's electronic permittivity was 5% below the measured one in MnO, and 7 to 25% below PBEsol+U's in four oxides.", "By symmetry, the optical modes are 3Ag + 3Eg, seen in Raman spectra alone; and 4Au + 4Eu, seen in infrared spectra alone.", "Only a few kinds of bond are examined in naming a mode's motion, so it may also stretch others.", "The lines are at their harmonic, transverse frequencies. Stability away from Γ wasn't calculated. Intensities are areas, averaged over directions and for a mole of the formula as it's written. A relative one has the largest as 100, and is null where symmetry forbids the line. Brackets give the direction of the field that is absorbed. Only the main shares of the kinetic energy are given.", "The values leave out spin–orbit coupling.", "The remaining notes are on the crystal's structure and ground state.", "With spin–orbit coupling a gap in r²SCAN is usually too narrow, so it needn't be nearer the real one than the gap without.", "The magnetic orders were compared without spin–orbit coupling, which is strong on Ir, and can change which is lowest.", "r²SCAN can choose the wrong magnetic order, or give one to a crystal that really has none."], "caution": "The crystal's structure or ground state is in some doubt; see the notes after the results.", "values": {"infrared_active_lines": 8, "strongest_line_cm-1": 570, "its_intensity_km_per_mol": 975, "total_intensity_km_per_mol": 2299, "highest_polar_longitudinal_frequency_cm-1": 679, "lines": [{"frequency_cm-1": 132, "symmetry": "Eg", "relative_intensity": null, "raman_active": true, "kinetic_energy": "F 100%"}, {"frequency_cm-1": 199, "symmetry": "Eu (⊥ c)", "relative_intensity": 7, "raman_active": false, "kinetic_energy": "F 95%"}, {"frequency_cm-1": 214, "symmetry": "Ag", "relative_intensity": null, "raman_active": true, "kinetic_energy": "F 100%"}, {"frequency_cm-1": 243, "symmetry": "Au (∥ c)", "relative_intensity": 3, "raman_active": false, "kinetic_energy": "F 79%, Ir 21%"}, {"frequency_cm-1": 244, "symmetry": "Ag", "relative_intensity": null, "raman_active": true, "kinetic_energy": "F 100%"}, {"frequency_cm-1": 252, "symmetry": "Eg", "relative_intensity": null, "raman_active": true, "kinetic_energy": "F 100%"}, {"frequency_cm-1": 258, "symmetry": "Au (∥ c)", "relative_intensity": 10, "raman_active": false, "kinetic_energy": "F 67%, Mg 33%"}, {"frequency_cm-1": 261, "symmetry": "Eu (⊥ c)", "relative_intensity": 10, "raman_active": false, "kinetic_energy": "F 47%, Mg 35%, Ir 18%"}, {"frequency_cm-1": 384, "symmetry": "Eu (⊥ c)", "relative_intensity": 34, "raman_active": false, "kinetic_energy": "Mg 54%, F 38%", "motion": "stretches Mg–F"}, {"frequency_cm-1": 387, "symmetry": "Au (∥ c)", "relative_intensity": 16, "raman_active": false, "kinetic_energy": "Mg 59%, F 35%", "motion": "stretches Mg–F"}, {"frequency_cm-1": 406, "symmetry": "Eg", "relative_intensity": null, "raman_active": true, "kinetic_energy": "F 100%", "motion": "stretches Ir–F"}, {"frequency_cm-1": 570, "symmetry": "Au (∥ c)", "relative_intensity": 55, "raman_active": false, "kinetic_energy": "F 85%", "motion": "stretches Ir–F"}, {"frequency_cm-1": 570, "symmetry": "Eu (⊥ c)", "relative_intensity": 100, "raman_active": false, "kinetic_energy": "F 86%", "motion": "stretches Ir–F"}, {"frequency_cm-1": 652, "symmetry": "Ag", "relative_intensity": null, "raman_active": true, "kinetic_energy": "F 100%", "motion": "stretches Ir–F"}]}, "structure": {"cell": {"a": 5.025, "c": 13.673}, "sites": [["Mg", "3a", 0, 0, 0], ["Ir", "3b", 0, 0, 0.5], ["F", "18f", 0.0059, 0.3696, 0.2498]], "relaxed_in": "r²SCAN", "starting_structure": "a calculated one, made by putting other elements into a structure from the Materials Project or the Crystallography Open Database and relaxing it with the learned potential PET-OMat"}, "ground_state": {"method": "r²SCAN", "program": "dft", "energy_above_hull_meV_per_atom": 0, "magnetic_order": "ferromagnetic", "kind_of_order_is_decided_in_this_method": false}, "notes_on_the_results": {"notes": ["The Born charges, as means over directions and each element's atoms, are 2.46 for Mg, 3.53 for Ir and −1.00 for F. A line's dipole needn't follow from the mean Born charges, since their principal values run from −1.96 to −0.49 for F.", "The remaining notes are on the crystal's structure and ground state.", "The magnetic order is undecided, since the lowest states are too close to rank with confidence.", "The gap depends on the order: in r²SCAN and on the same k-points, another state, with opposed spins and no net moment, has a gap that is 0.06 eV wider.", "Without a U, the gap in r²SCAN of a compound with moments on an open d shell can be several times too narrow.", "Spin–orbit coupling takes the ground state's largest spin moment from 0.52 to 0.31 μB."]}, "run_times": {"this_property": ["r²SCAN finite-difference Γ-point phonons with their ground state (8 atoms, 432 k-points, spin-polarised): 1.9 min on 16 vCPUs (AMD EPYC).", "r²SCAN single point with Berry-phase polarisation (8 atoms, 8×8×8 k-mesh, spin-polarised): 15 s on 4 vCPUs (AMD EPYC).", "r²SCAN single point with Berry-phase polarisation, 8 runs (8 atoms, 8×8×8 k-mesh, spin-polarised): 20 to 25 s each on 16 vCPUs (AMD EPYC), summing to 2.9 min.", "HSE06 single point (8 atoms, 98 k-points, spin-polarised): 20 s on 16 vCPUs (AMD EPYC).", "HSE06 DFPT permittivity and Born charges with their ground state (8 atoms, 98 k-points, further k-points of its own for the field's response, spin-polarised): 2.8 min on 16 vCPUs (AMD EPYC).", "Together these used 2.1 vCPU-hours."]}}